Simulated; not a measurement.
{"defect": "a vacancy of O", "place": "6.5 Å into the amorphous SiO₂ from interface 2, monolayer MoS₂ over amorphous SiO₂", "stack": "amorphous SiO₂ on monolayer MoS₂", "series": ["the O vacancy in a stack of amorphous SiO₂ on monolayer MoS₂, by its depth at interface 2, monolayer MoS₂ over amorphous SiO₂"], "model": "The clean cell has 183 atoms and is 12.7 × 11.0 Å in the plane. It repeats 6 Å of monolayer MoS₂ and 16 Å of amorphous SiO₂, with no vacuum. The periodic stack alternates unstrained monolayer MoS₂ with amorphous SiO₂, whose outermost O atoms are 14 Å apart, across van der Waals gaps. The oxide's faces have 2.9 hydroxyl groups per nm². The oxide was melted and quenched alone, between flat walls, on the learned potential NEP89, and then annealed on the learned potential PET-MAD, while a restraint kept the film from polarising along the normal. This one was chosen from 8 that r²SCAN+rVV10 relaxed, by their energies, gaps, built-in fields and odd coordinations. r²SCAN+rVV10 aged it by keeping whichever of 84 local disturbances lowered it, and relaxed its atoms and its period. It is one model of many possible local structures.", "method": "Plane-wave PAW DFT in our DFT code, with waves that fade out about a cutoff of 510 eV and end at 561, the one k-point (¼, ¼, ¼) and 0.01 eV of Gaussian smearing. The meta-GGA r²SCAN and the screened hybrid HSE06 each relaxed all the atoms, at a fixed lattice. In this stack r²SCAN has rVV10 and HSE06 has D3(BJ), and the others have no dispersion. In the model that corrects for periodic images, the sheet has its bulk crystal's permittivities over one layer's spacing, and a further 0.6 Å of vacuum, with smoothed edges, parts it from the insulator on each side. That width was fitted to the far atoms' potentials in 58 charged states of such stacks with glasses, and in five with h-BN. The learned potential PET-MAD, which knows no charge, relaxed 48 starts near this site and proposed 13 forms. Rough neutral single points, and then the relaxed states' orbitals, suggested which charges could be stable with the Fermi level between about -1.6 and 3.7 eV on HSE06's scale below. No charge past ±4 was tried, nor past ±2 in a cell that differs from the clean one only by an O atom or an added H. r²SCAN relaxed the likeliest forms, and some that were built by rule, with the charge +2, +1 or 0. In each charge that it held, it also relaxed any new form among the lowest two that another learned potential found from those forms and 32 or more distortions. That search had two rounds, whose starts and forms are counted together, repeats included. The second had more and other distortions, and handed up to twice as many forms to r²SCAN. HSE06 relaxed the lowest of them and further starts, with the charge +2, +1 or 0. Each charge's lowest state was then solved again, in every functional, with a free spin and a search for lower electronic states. A charge counts only if it stays at the defect. Its periodic images are removed by this study's own solution of Komsa and Pasquarello's model, with a Gaussian charge and a fitted dipole between layers of calculated permittivity, lined up at the far atoms. As a check, HSE06 relaxed each state again in a cell of twice the area, without that search. A layer's band edges are calculated apart, in the same functional on a k-mesh, and lined up by the potential at its inner atoms. They are the bulk material's, and lack a thin layer's confinement, though a monolayer's are those of the lone sheet. A crystal's have r²SCAN's shift from spin–orbit coupling, which nothing else has, and a glass's lie in the tails of its bands. No energy has vibrations or temperature.", "known_errors": "Against 10 measured levels of dangling bonds at Si and SiC under SiO₂, HSE06 was 0.58 eV off on average (28% of the gap). That failed our check, as it did no better between like cases than predicting no change. On Si its +1/0 levels were on average 0.31 eV too low (28%), and its 0/−1 levels 0.13 eV too high (12%). On SiC those of a C adatom over a second-layer C, which may not be the measured centre, were 2.01 eV too high (62%). Against 46 measured levels of main-group defects in bulk crystals, placed in the middle of such stacks' channels, HSE06 gave a value for 43, and was 0.13 eV off on average (7% of the gap). That missed our marks, but beat predicting no change between like cases. Against 24 measured levels of transition metals placed likewise, HSE06 was 0.18 eV off on average (13% of the gap). That passed our check. Against 9 measured levels in insulators, which are less surely assigned, HSE06 gave a value for 7, and was 0.54 eV off on average (8% of the insulator's calculated gap), mostly too low. That missed our marks, but beat predicting no change between like cases. Against 36 measured valence offsets at insulators, HSE06 was 0.73 eV off on average (36% of their size), mostly too low. That missed our marks, but beat predicting no change between like cases. HSE06's isotropic hyperfine couplings were a median of 22% from 9 measured ones. That missed our marks, but beat predicting no change between like cases. This stack's HSE06 barrier for holes from MoS₂ into amorphous SiO₂, as a mean over its interfaces, is 1.17 eV (30%) under one laboratory's measurement. A 4×4 k-mesh moved r²SCAN's formation energies of seven defects by up to 0.03 eV (about 1%) in a stack on Si that is 12 Å wide, and a Si vacancy's by 0.18 eV (about 5%) in one of 11 Å. The search for forms had one round unless the method says two, and it can miss a lower one, above all in a glass. After one round, a harder search put some charge over 0.1 eV lower in r²SCAN in 18 of 70 random defects, by 0.55 eV on average (19% of those formation energies) and up to 1.3. After two, a third round did so in 8 of 50 others, by 0.47 eV on average (23% of those formation energies) and up to 1.0. A state with fewer than two unpaired electrons had our DFT code's light search for lower electronic states, and its standard one lowered none of 180 such states. In 139 defects, VASP's r²SCAN levels on the same structures differed by 0.02 eV on average (0.8% of the first layer's HSE06 gap).", "notes": ["In r²SCAN charge +1 lies 1.10 eV lower, by its relaxation alone, once the defect has moved to a site nearby, which isn't counted here.", "In HSE06's charge +2 the whole sheet has slid along the film, as only so small a cell allows. That is in its energy.", "A cell of twice the area moves HSE06's energy of charge +1 by -0.16 eV, so the values aren't converged to better than that.", "The defect may have further levels in its own layer's wider gap, since a charge whose orbital lies in the bands of monolayer MoS₂ can't be kept on it here.", "At a level outside the gap of monolayer MoS₂, one of the two charges would in time give its carrier to those bands. It stays at the defect here, since this thin cell's gap is wider or its own atoms hold it."], "conventions": "Edges, levels and orbitals count from each functional's own valence edge of monolayer MoS₂, where that layer comes nearest to the defect. A formation energy has the Fermi level there, and exchanges atoms with O₂ molecules. Atoms keep their numbers in the clean stack. The near atoms' places count from the defect's centre, with z across the layers. Each is at its periodic image nearest that, so a bond may cross the cell's edge. An IAO charge is an atom's charge in our DFT code's intrinsic atomic orbitals. A distortion leaves out any shift of the whole sheet against the film.", "the_site_in_the_clean_stack_in_HSE06": {"atoms": [{"atom": "O160", "bonds_angstrom": ["Si 1.609", "Si 1.613"], "bond_angles_degrees": [136.8], "iao_charge": -0.92}], "distances_between_its_neighbours_angstrom": [3.0]}, "band_edges_eV": {"HSE06": {"monolayer MoS₂": {"valence": 0.0, "conduction": 2.12}, "amorphous SiO₂": {"valence": -2.74, "conduction": 4.73}}, "HISS": {"monolayer MoS₂": {"valence": 0.0, "conduction": 2.14}, "amorphous SiO₂": {"valence": -3.37, "conduction": 5.17}}, "TASK": {"monolayer MoS₂": {"valence": 0.0, "conduction": 1.76}, "amorphous SiO₂": {"valence": -2.36, "conduction": 6.14}}, "r²SCAN": {"monolayer MoS₂": {"valence": 0.0, "conduction": 1.73}, "amorphous SiO₂": {"valence": -2.11, "conduction": 4.13}}}, "lowest held charges as the Fermi level rises through the gap of monolayer MoS₂": {"HSE06": ["0"], "HISS": ["0"], "TASK": ["0"], "r²SCAN": ["0"]}, "charge_transition_levels": [{"charges": "+2/+1", "eV": {"HSE06": 0.81, "HISS": 0.95, "TASK": 0.18, "r²SCAN": 0.47}, "against monolayer MoS₂": {"in the gap": ["HSE06", "HISS", "TASK", "r²SCAN"]}, "in_HSE06": {"both_charges_can_be_the_lowest": false, "mass_weighted_distortion_angstrom_root_u": 16.6, "note": "The two charges differ in their bonds, so the distortion and any relaxation energy include that rebonding, which may have a barrier.", "from the edges of monolayer MoS₂, eV": {"over_valence": 0.81, "under_conduction": 1.31}, "from the edges of amorphous SiO₂, eV": {"over_valence": 3.55, "under_conduction": 3.93}, "eV in a cell of twice the area": 0.62}}, {"charges": "+2/0", "eV": {"HSE06": -0.69, "HISS": -0.57, "TASK": -0.9, "r²SCAN": -0.93}, "against monolayer MoS₂": {"under the valence edge": ["HSE06", "HISS", "TASK", "r²SCAN"]}, "in_HSE06": {"both_charges_can_be_the_lowest": true, "mass_weighted_distortion_angstrom_root_u": 18.7, "note": "The two charges differ in their bonds, so the distortion and any relaxation energy include that rebonding, which may have a barrier.", "from the edges of monolayer MoS₂, eV": {"over_valence": -0.69, "under_conduction": 2.81}, "from the edges of amorphous SiO₂, eV": {"over_valence": 2.05, "under_conduction": 5.42}, "eV in a cell of twice the area": -0.71}}, {"charges": "+1/0", "eV": {"HSE06": -2.19, "HISS": -2.09, "TASK": -1.99, "r²SCAN": -2.32}, "against monolayer MoS₂": {"under the valence edge": ["HSE06", "HISS", "TASK", "r²SCAN"]}, "in_HSE06": {"both_charges_can_be_the_lowest": false, "note": "The two charges differ in their bonds, so the distortion and any relaxation energy include that rebonding, which may have a barrier.", "from the edges of monolayer MoS₂, eV": {"over_valence": -2.19, "under_conduction": 4.31}, "from the edges of amorphous SiO₂, eV": {"over_valence": 0.55, "under_conduction": 6.92}, "eV in a cell of twice the area": -2.04}}], "U = E(q+1) + E(q−1) − 2E(q), in eV, by q": {"+1": {"HSE06": -3.0, "HISS": -3.04, "TASK": -2.17, "r²SCAN": -2.79}}, "charge_states": [{"charge": "+2", "formation_energy_eV": {"HSE06": 6.74, "HISS": 6.74, "r²SCAN": 7.36}, "in_HSE06": {"net_spin_moment_mu_B": 0, "atoms": [{"atom": "Si55", "bonds_angstrom": {"O97": 1.572, "O168": 1.578, "O109": 1.712, "O113": 1.787}, "bond_angles_degrees": [83.4, 101.6, 110.8, 114.0, 116.1, 126.1], "iao_charge": 1.84, "iao_charge_in_the_clean_stack": 1.84}, {"atom": "Si88", "bonds_angstrom": {"O107": 1.577, "O104": 1.585, "O164": 1.604, "O109": 1.812}, "bond_angles_degrees": [96.1, 105.8, 108.5, 112.1, 116.0, 117.9], "iao_charge": 1.85, "iao_charge_in_the_clean_stack": 1.84}], "distances_across_the_defect_angstrom": {"Si55–Si88": 3.39}, "new_bonds_angstrom": {"Si55–O113": 1.79, "Si88–O109": 1.81}, "largest_move_of_a_host_atom_angstrom": {"within 5 Å": 1.86, "beyond": 1.93}, "included_correction_for_periodic_images_eV": 0.94, "near_atoms_angstrom": {"O109": [-0.61, 1.04, 0.45], "Si88": [-1.01, -0.39, 1.49], "Si55": [0.52, 1.86, -0.53], "O104": [0.29, -1.16, 1.97], "O107": [-1.83, -1.42, 0.63], "O97": [1.06, 1.37, -1.93], "O168": [1.61, 2.28, 0.53], "O161": [1.32, -1.47, -2.31], "O112": [-1.14, -0.54, -2.78], "Si89": [-1.5, 2.54, 0.78], "O164": [-1.85, 0.43, 2.59], "O113": [-0.77, 3.09, -0.64], "Si65": [0.47, -2.81, 2.09], "Si74": [0.25, -1.03, -3.46], "O144": [-3.34, -0.85, -1.34], "Si61": [-3.29, -1.76, -0.02], "O114": [-3.0, 2.08, 1.01], "Si81": [-3.13, 1.47, 2.59]}}, "change of HSE06's formation energy in a cell of twice the area, eV": 0.03, "higher_forms_without_the_electronic_search": {"r²SCAN": [{"eV_higher": 0.43, "net_spin_moment_mu_B": 0, "new_bonds_angstrom": {"Si88–O96": 1.86}}, {"eV_higher": 0.69, "net_spin_moment_mu_B": 0}]}}, {"charge": "+1", "formation_energy_eV": {"HSE06": 7.55, "HISS": 7.69, "r²SCAN": 7.83}, "in_HSE06": {"net_spin_moment_mu_B": 1, "atoms": [{"atom": "Si55", "bonds_angstrom": {"O109": 1.61, "O168": 1.638, "O97": 1.642}, "bond_angles_degrees": [105.1, 108.8, 109.0], "iao_charge": 1.39, "iao_charge_in_the_clean_stack": 1.84}, {"atom": "Si88", "bonds_angstrom": {"O107": 1.57, "O164": 1.587, "O104": 1.615, "O96": 1.883}, "bond_angles_degrees": [84.4, 96.4, 112.9, 113.9, 116.1, 128.9], "iao_charge": 1.84, "iao_charge_in_the_clean_stack": 1.84}], "distances_across_the_defect_angstrom": {"Si55–Si88": 4.18}, "new_bonds_angstrom": {"Si88–O96": 1.88}, "largest_move_of_a_host_atom_angstrom": {"within 5 Å": 1.27, "beyond": 1.68}, "hirshfeld_spins": {"Si55": 0.67}, "hyperfine_couplings_MHz": [{"atom": "Si55", "isotope": "Si-29", "isotropic": -1214.4, "principal_values": [-1335.7, -1154.0, -1153.5]}, {"atom": "O109", "isotope": "O-17", "isotropic": -99.6, "principal_values": [-114.8, -92.6, -91.5]}, {"atom": "O97", "isotope": "O-17", "isotropic": -64.5, "principal_values": [-85.8, -54.3, -53.3]}, {"atom": "O168", "isotope": "O-17", "isotropic": -54.0, "principal_values": [-78.1, -42.4, -41.4]}], "localised_orbitals": [{"eV": -0.26, "spin": "up", "filling": 1.0, "share_on_the_near_atoms": 0.95, "largest_shares": {"Si55": 0.6, "O168": 0.1}}], "included_correction_for_periodic_images_eV": 0.11, "near_atoms_angstrom": {"Si55": [0.8, 1.13, -0.45], "O109": [-0.71, 1.61, -0.16], "O104": [0.15, -1.22, 1.93], "O97": [1.17, 1.44, -2.02], "O168": [1.74, 2.06, 0.51], "Si88": [-1.43, -1.19, 2.22], "O161": [1.21, -1.33, -2.32], "O107": [-2.28, -1.76, 1.03], "O112": [-1.15, -0.26, -2.94], "Si89": [-1.54, 2.84, 0.46], "O144": [-3.07, -0.55, -1.16], "O164": [-1.95, 0.17, 2.85], "Si65": [0.42, -2.81, 2.19], "Si74": [0.23, -0.86, -3.53], "O114": [-2.85, 2.08, 1.08], "Si61": [-3.51, -1.59, -0.03], "Si81": [-2.96, 1.5, 2.59], "O96": [-1.12, -2.84, 3.07]}}, "change of HSE06's formation energy in a cell of twice the area, eV": -0.16}, {"charge": "0", "formation_energy_eV": {"HSE06": 5.36, "HISS": 5.59, "r²SCAN": 5.5}, "in_HSE06": {"net_spin_moment_mu_B": 0, "atoms": [{"atom": "Si55", "bonds_angstrom": {"O109": 1.609, "O168": 1.638, "O97": 1.642, "Si88": 2.363}, "bond_angles_degrees": [100.4, 104.0, 104.7, 108.1, 109.5, 129.0], "iao_charge": 1.38, "iao_charge_in_the_clean_stack": 1.84}, {"atom": "Si88", "bonds_angstrom": {"O107": 1.619, "O104": 1.623, "O164": 1.633, "Si55": 2.363}, "bond_angles_degrees": [101.0, 104.2, 107.1, 110.5, 116.6, 117.0], "iao_charge": 1.41, "iao_charge_in_the_clean_stack": 1.84}], "distances_across_the_defect_angstrom": {"Si55–Si88": 2.36}, "new_bonds_angstrom": {"Si55–Si88": 2.36}, "largest_move_of_a_host_atom_angstrom": {"within 5 Å": 0.68, "beyond": 0.54}, "localised_orbitals": [{"eV": -2.0, "spin": "both", "filling": 1.0, "share_on_the_near_atoms": 0.9, "largest_shares": {"Si55": 0.22, "Si88": 0.22, "O109": 0.11, "O168": 0.08}}], "included_correction_for_periodic_images_eV": 0.0, "near_atoms_angstrom": {"Si88": [-0.57, -0.4, 0.99], "Si55": [0.56, 1.25, -0.27], "O107": [-1.49, -1.45, 0.18], "O104": [0.35, -1.33, 1.95], "O97": [1.17, 1.14, -1.79], "O109": [-0.59, 2.36, -0.39], "O164": [-1.48, 0.54, 1.97], "O168": [1.75, 1.79, 0.72], "O161": [1.13, -1.48, -2.31], "O112": [-1.28, -0.41, -2.96], "Si61": [-3.05, -1.67, -0.18], "Si74": [0.12, -1.01, -3.5], "Si65": [0.38, -2.93, 2.23], "O144": [-3.39, -0.63, -1.37], "Si89": [-1.62, 3.34, 0.35], "Si81": [-2.71, 1.57, 2.25], "O114": [-2.89, 2.47, 0.88]}}, "change of HSE06's formation energy in a cell of twice the area, eV": 0.0, "higher_forms_without_the_electronic_search": {"r²SCAN": [{"eV_higher": 0.03, "net_spin_moment_mu_B": 0, "new_bonds_angstrom": {"Si55–Si88": 2.37}}]}}], "to_add_to_HSE06's_formation_energies_eV": {"with O from amorphous SiO₂ that is in equilibrium with the element Si": -4.3}, "agreement_of_the_functionals": {"formation_energies_of_one_sign": "3 of 3"}, "run_times": ["r²SCAN relaxation in our DFT code, 8 runs (182 to 183 atoms): 63 to 507 s each on 16 vCPUs (AMD EPYC, Intel Xeon).", "search of the defect's forms with the learned potential PET-MAD, 2 runs (182 atoms): 319 to 414 s each on 16 vCPUs (AMD EPYC).", "r²SCAN single point with a search for lower states in our DFT code (183 atoms): 199 s on 16 vCPUs (AMD EPYC).", "r²SCAN rough single points on the proposed forms in our DFT code, 3 runs (182 atoms): 35 to 82 s each on 16 vCPUs (AMD EPYC 9755, Intel Xeon).", "relaxations with a learned potential, and not DFT, 6 runs (182 atoms): 6 to 10 s each on one shared H100.", "r²SCAN single point with a search for lower states in our DFT code, 4 runs (182 atoms): 12 to 18 s each on one H100.", "r²SCAN relaxation in our DFT code, 7 runs (182 to 183 atoms): 14 to 31 s each on one H100.", "HSE06 relaxation in our DFT code (183 atoms): 453 s on 16 vCPUs (AMD EPYC).", "HSE06 single point with a search for lower states in our DFT code (183 atoms): 909 s on 16 vCPUs (AMD EPYC).", "HSE06 relaxation in our DFT code, 6 runs (182 to 365 atoms): 18 to 74 s each on one H100.", "HSE06 single point with a search for lower states in our DFT code, 4 runs (182 atoms): 31 to 67 s each on one H100.", "HISS single point with a search for lower states in our DFT code, 3 runs (182 atoms): 49 to 56 s each on one H100.", "HISS single point with a search for lower states in our DFT code (183 atoms): 1,029 s on 16 vCPUs (AMD EPYC).", "TASK single point with a search for lower states in our DFT code, 3 runs (182 atoms): 13 to 18 s each on one H100.", "TASK single point with a search for lower states in our DFT code (183 atoms): 193 s on 16 vCPUs (AMD EPYC).", "HSE06 relaxation in our DFT code (366 atoms): 61 s on one H200."]}